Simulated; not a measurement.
{"formula": "RbNpCl6", "space_group": "P-31c", "property": "relaxed structure and formation energy", "method": {"name": "r²SCAN+rVV10", "program": "dft", "known_error": "On compounds of Pa to Cm in our tests, with or without rVV10, it missed over 50 measured formation enthalpies by 0.07 to 0.08 eV per atom and 147 volumes by 2.2% on average."}, "notes": ["A learned potential took the relaxation's first steps, and DFT finished it. No distortion of lower symmetry was looked for, except any that an order of spins or orbitals brings, so the crystal may be unstable against one.", "The values with spin–orbit coupling rest on a further run, with no atom moved and the spins started along c. All the others leave it out. With Pa to Cm we haven't tested the coupling's effect on the formation energy against measurement, and it can differ much between functionals and between programs.", "The hull is built from a list of measured and predicted phases of these elements, in the same method. Most of those were relaxed by a learned potential and then loosely by DFT, which in a few left the potential's cell as it was.", "In our tests the cohesive energies of Th to Cm missed by up to 1 eV per atom.", "The formation energy is relative to bcc Rb, α-Np and Cl₂ molecules.", "Our list of phases has no other structure of this formula, so none was compared.", "A partly filled 5f shell has several states in r²SCAN, and a calculation can end in one that is up to 0.1 eV per atom above the lowest, with another gap and another ranking of the magnetic orders.", "The moments on neptunium are the spins alone, without the orbital moment, which opposes the spin and is usually as large or larger. The real moments on neptunium, and their order, may be quite different, or they may vanish.", "Neptunium has no stable isotope, so this crystal is radioactive.", "With spin–orbit coupling a gap in r²SCAN+rVV10 is usually too narrow, so it needn't be nearer the real one than the gap without.", "r²SCAN+rVV10 can choose the wrong magnetic order, or give one to a crystal that really has none."], "caution": "Some of these results are doubtful; see the notes after them.", "values": {"formation_energy_eV_per_atom": -2.004, "energy_above_hull_meV_per_atom": 26, "cohesive_energy_eV_per_atom": 3.71, "band_gap_eV": 1.08, "gap_is_direct": true, "least_direct_gap_eV": 1.08, "density_g_per_cm3": 3.46, "volume_Å3_per_atom": 32.14, "magnetic_order": "antiferromagnetic", "kind_of_order_is_decided_in_this_method": false, "net_moment_μB_per_formula_unit": 0.0, "formation_energy_with_spin_orbit_eV_per_atom": -2.015, "band_gap_with_spin_orbit_eV": 0.8, "dimensions_of_bonding": 3, "is_polar": false, "nearest_neighbours_Å": {"Np–Cl": 2.52, "Rb–Cl": 3.31}, "neighbours": {"Rb": "6 Cl at 3.31 Å [RbCl₆ octahedron, angles 84 to 95°]", "Np": "6 Cl at 2.52 Å [NpCl₆ octahedron]", "Cl": "1 Np at 2.52 Å and 1 Rb at 3.31 Å"}, "lowest_mixture_of_other_formulas": [{"formula": "Rb2NpCl6", "space_group": "P6_3mc", "share_of_atoms": 0.562, "formation_energy_eV_per_atom": -2.336, "structure_is_by_analogy": true}, {"formula": "NpCl6", "space_group": "P-3m1", "share_of_atoms": 0.438, "formation_energy_eV_per_atom": -1.637, "structure_is_by_analogy": true}], "energy_above_that_mixture_meV_per_atom": 26}, "structure": {"cell": {"a": 6.836, "c": 12.707}, "sites": [["Rb", "2c", "1/3", "2/3", 0.25], ["Np", "2b", 0, 0, 0], ["Cl", "12i", 0.0793, 0.3317, 0.6149]], "relaxed_in": "r²SCAN+rVV10", "before_relaxation": {"source": "a calculated one from the Alexandria database", "space_group": "P-31c", "cell": {"a": 7.166, "c": 13.304}, "sites": [["Rb", "2c", "1/3", "2/3", 0.25], ["Np", "2b", 0, 0, 0], ["Cl", "12i", 0.0567, 0.3123, 0.6095]]}}, "notes_on_the_results": {"notes": ["The lowest orders that were compared lie within 1 meV per magnetic atom of each other, so in this method the crystal would order only below about 10 K, if at all, unless other pairs of spins couple more strongly.", "The magnetic order is undecided, since the lowest states are too close to rank with confidence.", "The gap depends on the order: in r²SCAN+rVV10 and on the same k-points, another state, with a net moment of 2.0 μB per formula unit, has a gap that is 0.06 eV narrower.", "The band gap is direct, at L. The valence bands are as high at a point near k = (0.67, −0.33, 0.05), to within 0.01 eV. r²SCAN puts the filled 5f levels of neptunium too high and the empty ones too low, so the real gap may be much wider than r²SCAN's, as it was by 1.5 to 2 eV in our tests of three dioxides. Here k is in the reciprocal axes of the conventional cell.", "A run with spin–orbit coupling can settle in several states, so it was started both afresh and from the saved density of a run without the coupling. The start from the density gives the values with the coupling, since it ended 184 meV per Np atom below the fresh start, which had a gap of 0.17 eV. These starts can't rule out a still lower state. Each run that read the density was on the DFT code, and its time includes a repeat of the run that saved it."]}, "run_times": {"relaxation_and_ground_state": ["The learned potential PET-OMat, first guess at the structure, which DFT may not use (16 atoms): 10 s on 4 vCPUs (AMD EPYC).", "r²SCAN+rVV10 single point, 3 runs (16 atoms, 32 k-points): from 19 s (light settings) to 2.2 min (spin-polarised) on 4 vCPUs (Intel Xeon), summing to 3.2 min.", "r²SCAN+rVV10 single point, 7 runs (spin-polarised): from 11 s (16 atoms, 32 k-points, light settings) to 53 s (32 atoms, 16 k-points, light settings) on 16 vCPUs (Intel Xeon), summing to 4.4 min.", "r²SCAN+rVV10 relaxation (16 atoms, 32 k-points, spin-polarised, 9 steps): 2.4 min on 16 vCPUs (Intel Xeon).", "r²SCAN+rVV10 single point with band energies, 3 runs (16 atoms, spin-polarised): from 27 s (18 k-points, bands at 11 k-points) to 65 s (75 k-points, bands at 32 k-points) on 16 vCPUs (Intel Xeon), summing to 2.1 min.", "r²SCAN+rVV10+SOC single point with band energies, 2 runs (16 atoms, 18 k-points): 7.4 min (bands at 11 k-points) and 15 min (with a search for the band edges over many further k-points) on 16 vCPUs (Intel Xeon).", "r²SCAN+rVV10+SOC single point with band energies, 2 runs (16 atoms, 18 k-points): 11 min (bands at 11 k-points) and 38 min (with a search for the band edges over many further k-points) on 4 vCPUs (Intel Xeon).", "Together these used 12 vCPU-hours."]}}